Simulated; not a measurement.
{"formula": "RbLiZnS2", "space_group": "I-4m2", "property": "orbital make-up of the electronic states", "method": {"name": "r²SCAN, with Löwdin's projections of the states", "program": "our DFT code", "known_error": "In our tests on 61 crystals, our DFT code and VASP agreed within 0.05 eV on a centre and 1 point on a share nine times in ten, but another choice of orbitals often changes a share by 10 to 60% of itself, and typically moves a centre by 0.1 eV, or by 0.3 for an early metal's d and 0.7 for a metal's p."}, "notes": ["Our DFT code projects the states on free atoms' orbitals, made orthogonal by Löwdin's method, and our own script averages over energy, so counts and shares are approximate.", "A shell's centre is the mean energy of the middle 80% of its filled states, over all its element's atoms, and its marks are the means around their 10% and 90% points. Its count includes its share of the bonds, so a formally empty shell has one too.", "In our tests against measurement (in arXiv:1505.05245 and arXiv:2007.11150), r²SCAN put the d states of Zn and Cd 1.6 to 3.2 eV too high.", "Energies are from the valence-band top, and states are counted down to −17 eV. A shell may have gaps between its marks, so its centre is a mean and needn't be a level. Weight in a distant band can pull a mark far out, and the centre too.", "The shares of the highest filled and the lowest empty state are means over any states that are degenerate with them. Those within 0.3 eV can differ, since a flatter band nearby can outweigh that state.", "These states are calculated without spin–orbit coupling, which would split Rb 4p.", "The remaining notes are on the crystal's structure and ground state.", "The gap in r²SCAN is typically 20 to 30% too narrow, by our tests."], "caution": "Some of these results are doubtful; see the notes after them.", "structure": {"cell": {"a": 3.985, "c": 13.603}, "sites": [["Rb", "2a", 0, 0, 0], ["Li", "2c", 0, 0.5, 0.25], ["Zn", "2d", 0, 0.5, 0.75], ["S", "4e", 0, 0, 0.3472]], "relaxed_in": "r²SCAN", "starting_structure": "a calculated one from the Materials Project"}, "values": {"filled_shells": {"Rb 4p": {"electrons_per_atom": 6.0, "centre_eV": -10.23, "lower_mark_eV": -10.5, "upper_mark_eV": -10.1}, "Zn 3d": {"electrons_per_atom": 10.0, "centre_eV": -5.86, "lower_mark_eV": -6.0, "upper_mark_eV": -5.4}, "S 3p": {"electrons_per_atom": 5.3, "centre_eV": -1.51, "lower_mark_eV": -3.9, "upper_mark_eV": -0.3}}, "shares_within_0.3_eV_of_the_valence_band_top_percent": {"S 3p": 94, "Zn 3d": 4, "the rest": 2}, "shares_within_0.3_eV_of_the_conduction_band_bottom_percent": {"S 3p": 12, "the rest": 88}, "shares_of_the_highest_filled_state_percent": {"S 3p": 95, "Zn 3d": 4, "the rest": 1}, "shares_of_the_lowest_empty_state_percent": {"S 3p": 7, "the rest": 92}}, "ground_state": {"method": "r²SCAN", "program": "our DFT code", "energy_above_hull_meV_per_atom": 0, "magnetic_order": "none"}, "notes_on_the_results": {"notes": ["The highest energy at which Rb 4p holds most of the states is −10.01 eV, and the next band begins 3.90 eV above that.", "The rest of the states lies in shells that aren't named, such as most elements' outer s, or in no orbital, as between the atoms. At the conduction-band bottom it is so large that the named shells are a poor description. Most metals' empty p shells aren't projected on, so their neighbours' counts and shares take in part of that weight."]}, "run_times": {"this_property": ["Our DFT code, r²SCAN single point with density of states (5 atoms, 7×7×7 k-mesh, 15×15×15 k-mesh for the density of states): 39 s on 4 vCPUs (Intel Xeon)."]}}